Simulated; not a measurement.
{"material": "amorphous Ge₃₆Sb₃₀Te₃₄", "family": "infrared chalcogenide glasses", "design": {"base": "Te", "second": "Ge", "second_percent": 36, "third": "Sb", "third_percent": 30, "fourth": null, "fourth_percent": 0}, "nominal_atomic_percent": {"Ge": 36.0, "Sb": 30.0, "Te": 34.0}, "method": "One cell of this glass, which learned potentials quenched from the melt and DFT then relaxed. One cell's values scatter about the glass's. The melts were cooled under a load, which was chosen to bring six trial glasses near their measured densities. So fast a quench leaves more disorder than a real glass has, and the composition may really crystallise or unmix. The cells were relaxed in r²SCAN+rVV10 at one k-point, without spin, first by VASP and then more tightly by our DFT code, which moved this cell's atoms by up to 0.57 Å. The density, the neighbours, the spectrum and HSE06's levels are our DFT code's, of the cells as it left them. The moduli, the formation energy and any dielectric constant are VASP's, of the cells as VASP had left them. A cell counts as relaxed if no force is over 0.15 eV/Å. A learned potential proposes how the ions follow a strain or a field, and directions in which it slides are pinned. That can leave one cell's modulus a fifth too high. The moduli are Voigt's averages, an upper bound. Neighbours are counted within 0.4 Å of the sum of their covalent radii but not across four-membered rings, and their means are over the atoms. The mean bond length averages each kind of bond's median. The formation energy is from the elements' crystals and molecules, whose runs had their own cutoff and k-meshes, with no correction. The electrons' responses are plain r²SCAN's. The spectrum is our DFT code's, of independent electrons on a 2×2×2 mesh, with the empty bands raised by HSE06's shift. Tauc's line is fitted where α is 100,000 to 400,000 per cm. The index is at 1550 nm, from that spectrum alone. The index leaves out the defects' absorption, below the Tauc gap or under 0.25 eV in r²SCAN. A nearly gapless cell's index can be a fifth from the others'.", "check_against_measurements": {"summary": "Against measurements on chalcogenide films and glasses, this method's mean error, and its root-mean-square error in a change, were: density 3% low and 4% (32 cases, and 1 with no value); Young's modulus 14% low and 20% (32 cases); index 7% high and 11% (18 cases); dielectric constant κ 4% high and 24% (8 cases, and 2 with no value); Tauc gap 22% low and 29% (27 cases). Over amorphous materials of all sorts, they were 1% high and 2% for 50 bond lengths, and 1% high and 13% for 53 coordination numbers. Between like materials the Tauc gap did no better than predicting no change. There were too few cases to judge dielectric constant κ. No formation energy or thermal conductivity was compared. The check didn't have our DFT code's relaxation, spectra and levels, so the errors with those are untested.", "properties": {"density": {"bar": "met", "least_change_taken_as_resolved": "10%"}, "Young's modulus": {"bar": "missed, with an error in a change of 20%, against a bar of 13% and 44% for predicting no change", "least_change_taken_as_resolved": "22%"}, "refractive index": {"bar": "missed, with an error in a change of 11%, against a bar of 3.5% and 22% for predicting no change", "least_change_taken_as_resolved": "13%"}, "mean bond length": {"bar": "missed, with an error in a change of 2.7% among films, against a bar of 2% and 22% for predicting no change", "least_change_taken_as_resolved": "4%"}, "mean coordination number": {"bar": "missed, with an error in a change of 13% (15% among films), against a bar of 10% and 69% for predicting no change", "least_change_taken_as_resolved": "17%"}}, "failed": {"Tauc gap, between like materials": "an error in a change of 29%, against a bar of 9% and 24% for predicting no change"}}, "atoms_in_the_cell": {"Ge": 36, "Sb": 30, "Te": 34}, "density_g_per_cm3": 5.493, "youngs_modulus_gpa": null, "mean_coordination": 3.08, "mean_bond_length_angstrom": 2.691, "formation_energy_ev_per_atom": 0.095, "refractive_index": 4.828, "tauc_gap_ev": 0.402, "bulk_modulus_gpa": null, "shear_modulus_gpa": null, "hse06_gap_between_levels_at_gamma_ev": null, "failures": ["It gave no response to a field. As VASP had left it, its gap in r²SCAN is under 0.25 eV, which is too narrow for a finite field."], "structure_from_the_learned_potential": {"cubic_cell_side_angstrom": 14.655, "positions_angstrom": {"Ge": [[5.941, 12.949, 0.009], [7.353, 1.102, 9.64], [11.208, 8.891, 10.287], [9.436, 7.191, 0.524], [4.34, 4.11, 13.471], [13.573, 12.449, 14.538], [11.639, 0.756, 8.855], [9.733, 7.373, 11.401], [3.986, 0.186, 11.512], [13.078, 10.292, 13.469], [4.932, 7.484, 8.704], [14.437, 8.249, 2.826], [7.801, 7.4, 2.407], [9.525, 4.088, 9.964], [0.661, 13.927, 13.509], [11.769, 10.919, 11.493], [0.717, 2.895, 4.958], [13.263, 2.213, 6.031], [9.223, 1.76, 5.854], [2.289, 4.308, 2.071], [3.044, 2.189, 12.59], [5.678, 5.325, 11.804], [7.969, 3.476, 2.461], [11.444, 12.856, 6.037], [13.165, 11.585, 9.615], [1.6, 3.084, 10.816], [5.647, 6.7, 1.49], [8.411, 8.291, 13.221], [3.161, 10.447, 4.254], [8.068, 13.743, 8.182], [10.13, 14.54, 7.145], [1.544, 1.426, 14.408], [6.13, 7.681, 12.511], [12.036, 10.958, 7.493], [9.044, 4.971, 13.947], [4.133, 8.325, 5.236]], "Sb": [[0.928, 5.729, 7.898], [0.539, 9.808, 9.959], [8.598, 10.691, 5.194], [8.052, 10.889, 13.656], [1.122, 0.632, 3.649], [8.366, 5.487, 4.217], [2.617, 3.759, 6.662], [11.671, 8.927, 0.722], [5.631, 4.044, 1.178], [13.849, 9.451, 6.295], [9.959, 11.443, 1.074], [3.151, 14.063, 5.286], [9.654, 12.467, 11.858], [10.119, 9.133, 7.894], [5.745, 4.968, 5.408], [11.224, 13.794, 0.048], [12.019, 7.246, 6.738], [13.717, 3.031, 11.694], [13.957, 14.092, 9.273], [3.908, 6.194, 3.483], [10.027, 12.952, 3.745], [12.566, 9.968, 3.661], [12.389, 14.292, 2.672], [14.417, 4.426, 2.98], [4.678, 4.918, 9.393], [2.132, 5.674, 10.523], [3.084, 1.73, 1.905], [8.452, 0.907, 13.863], [1.747, 1.699, 8.484], [7.604, 1.13, 3.749]], "Te": [[9.964, 2.931, 0.797], [9.998, 1.139, 10.819], [7.889, 3.058, 7.781], [11.157, 5.417, 12.385], [2.394, 12.742, 11.934], [13.353, 0.211, 11.954], [5.04, 9.195, 10.683], [2.005, 9.434, 2.116], [5.225, 2.195, 4.819], [13.752, 6.883, 0.751], [8.299, 6.563, 9.416], [3.272, 12.586, 0.378], [13.706, 14.204, 6.019], [4.409, 12.603, 3.111], [6.407, 8.224, 6.623], [2.592, 8.119, 7.465], [0.359, 6.544, 4.703], [6.113, 0.929, 0.718], [2.28, 5.436, 14.359], [6.928, 9.803, 3.096], [6.218, 13.618, 12.043], [10.792, 7.811, 4.214], [14.408, 12.291, 2.356], [7.547, 3.469, 11.892], [6.744, 12.712, 6.117], [0.8, 9.54, 12.763], [12.808, 3.13, 8.459], [4.323, 0.566, 8.942], [1.619, 11.735, 5.968], [8.382, 11.529, 9.515], [4.715, 8.501, 14.52], [11.199, 3.077, 4.708], [13.43, 7.591, 9.881], [13.934, 2.718, 14.568]]}}, "structure_relaxed_by_dft": {"cubic_cell_side_angstrom": 14.746, "positions_angstrom": {"Ge": [[5.996, 13.056, 14.532], [7.438, 1.123, 9.696], [11.303, 8.888, 10.303], [9.49, 7.244, 0.503], [4.434, 4.092, 13.594], [13.531, 12.518, 14.626], [11.703, 0.707, 8.919], [9.795, 7.396, 11.434], [3.953, 0.153, 11.537], [12.904, 10.351, 13.587], [4.788, 7.538, 8.766], [14.603, 8.359, 2.743], [7.87, 7.475, 2.417], [9.59, 4.134, 9.999], [0.552, 14.078, 13.622], [11.714, 10.959, 11.52], [0.744, 2.967, 5.016], [13.386, 2.167, 6.074], [9.398, 1.712, 5.935], [2.338, 4.43, 2.087], [3.118, 2.147, 12.736], [5.708, 5.3, 11.872], [8.038, 3.53, 2.574], [11.593, 12.879, 6.074], [13.192, 11.685, 9.733], [1.683, 3.046, 10.947], [5.7, 6.739, 1.516], [8.457, 8.301, 13.264], [3.401, 10.505, 4.038], [8.116, 13.84, 8.217], [10.237, 14.532, 7.202], [1.573, 1.437, 14.545], [6.186, 7.655, 12.58], [12.238, 10.969, 7.541], [9.136, 5.003, 14.064], [3.61, 8.317, 5.295]], "Sb": [[0.822, 5.625, 8.099], [0.517, 9.988, 10.252], [8.467, 10.822, 5.278], [7.932, 10.86, 13.596], [1.079, 0.749, 3.585], [8.434, 5.596, 4.288], [2.624, 3.821, 6.776], [11.637, 8.99, 0.851], [5.675, 4.058, 1.254], [14.068, 9.388, 6.349], [9.674, 11.414, 1.141], [3.096, 14.15, 5.131], [9.589, 12.451, 11.882], [10.328, 9.114, 7.854], [5.833, 4.936, 5.443], [11.057, 13.748, 0.081], [12.256, 7.205, 6.831], [13.867, 3.111, 11.774], [14.031, 14.178, 9.481], [4.004, 6.183, 3.546], [10.03, 12.995, 3.871], [12.655, 9.911, 3.798], [12.289, 14.313, 2.593], [14.553, 4.57, 3.036], [4.725, 4.953, 9.432], [2.189, 5.62, 10.616], [3.144, 1.839, 1.943], [8.843, 1.093, 14.023], [1.74, 1.752, 8.567], [7.744, 1.118, 3.846]], "Te": [[10.151, 3.082, 0.95], [10.025, 1.101, 10.865], [8.041, 3.107, 7.787], [11.224, 5.445, 12.463], [2.286, 12.891, 12.024], [13.305, 0.338, 12.105], [5.235, 9.224, 10.706], [2.006, 9.6, 1.945], [5.358, 2.143, 4.94], [13.839, 6.946, 0.711], [8.418, 6.566, 9.389], [3.331, 12.946, 0.396], [13.865, 14.268, 6.062], [4.593, 13.025, 3.0], [6.012, 8.318, 6.556], [2.315, 8.061, 7.823], [0.506, 6.689, 4.674], [6.456, 0.889, 0.668], [2.431, 5.551, 14.462], [7.172, 10.011, 2.918], [6.128, 13.569, 11.889], [11.124, 7.539, 4.246], [14.363, 12.312, 2.35], [7.627, 3.501, 11.917], [6.705, 12.924, 6.159], [0.647, 9.79, 13.068], [12.759, 3.114, 8.447], [4.241, 0.508, 8.967], [1.736, 11.728, 5.75], [8.489, 11.555, 9.44], [4.815, 8.558, 14.623], [11.344, 2.928, 4.649], [13.61, 7.675, 10.194], [14.161, 2.928, 14.581]]}}, "structure_as_vasp_had_left_it": {"cubic_cell_side_angstrom": 14.753, "positions_angstrom": {"Ge": [[6.038, 13.025, 14.592], [7.457, 1.102, 9.76], [11.277, 8.891, 10.256], [9.505, 7.226, 0.51], [4.479, 4.069, 13.614], [13.506, 12.5, 14.615], [11.717, 0.699, 8.953], [9.804, 7.392, 11.442], [3.996, 0.178, 11.56], [12.956, 10.33, 13.54], [4.998, 7.617, 8.802], [14.598, 8.354, 2.735], [7.868, 7.474, 2.419], [9.604, 4.083, 10.044], [0.626, 13.994, 13.685], [11.743, 10.948, 11.482], [0.707, 2.993, 5.022], [13.341, 2.227, 6.086], [9.379, 1.727, 5.98], [2.368, 4.338, 2.082], [3.107, 2.188, 12.714], [5.711, 5.316, 11.887], [8.013, 3.532, 2.616], [11.523, 12.909, 6.023], [13.19, 11.674, 9.662], [1.665, 3.146, 10.941], [5.69, 6.734, 1.54], [8.463, 8.28, 13.285], [3.106, 10.57, 4.28], [8.117, 13.833, 8.258], [10.227, 14.548, 7.234], [1.583, 1.411, 14.518], [6.187, 7.655, 12.611], [12.219, 10.977, 7.464], [9.172, 4.974, 14.066], [4.165, 8.451, 5.334]], "Sb": [[1.007, 5.837, 7.961], [0.497, 9.927, 10.128], [8.388, 10.874, 5.287], [7.938, 10.843, 13.573], [1.017, 0.75, 3.603], [8.405, 5.622, 4.322], [2.661, 3.813, 6.739], [11.667, 8.964, 0.783], [5.621, 4.052, 1.321], [14.071, 9.415, 6.284], [9.682, 11.41, 1.096], [3.042, 14.217, 5.201], [9.601, 12.426, 11.841], [10.327, 9.098, 7.778], [5.748, 5.026, 5.397], [11.009, 13.729, 14.733], [12.316, 7.189, 6.81], [13.837, 3.05, 11.797], [14.074, 14.166, 9.41], [3.895, 6.286, 3.503], [9.939, 13.057, 3.82], [12.589, 9.862, 3.741], [12.186, 14.377, 2.531], [14.562, 4.543, 2.992], [4.759, 5.008, 9.436], [2.221, 5.729, 10.581], [3.115, 1.74, 1.93], [8.764, 1.04, 14.079], [1.726, 1.798, 8.579], [7.71, 1.111, 3.898]], "Te": [[10.12, 3.033, 0.971], [10.071, 1.096, 10.937], [8.025, 3.101, 7.843], [11.263, 5.448, 12.472], [2.439, 12.826, 12.092], [13.415, 0.242, 12.082], [5.249, 9.285, 10.786], [2.018, 9.626, 2.057], [5.316, 2.223, 4.97], [13.91, 6.983, 0.649], [8.457, 6.529, 9.395], [3.333, 12.766, 0.259], [13.79, 14.324, 6.039], [4.395, 12.706, 3.156], [6.44, 8.564, 6.781], [2.606, 8.239, 7.65], [0.533, 6.669, 4.633], [6.383, 0.856, 0.772], [2.409, 5.467, 14.463], [7.095, 9.996, 2.93], [6.241, 13.716, 11.969], [11.219, 7.392, 4.187], [14.245, 12.354, 2.372], [7.615, 3.501, 11.985], [6.67, 13.022, 6.186], [0.676, 9.746, 12.94], [12.739, 3.132, 8.488], [4.21, 0.479, 8.973], [1.53, 11.903, 5.955], [8.484, 11.5, 9.395], [4.761, 8.508, 14.624], [11.288, 2.978, 4.669], [13.567, 7.632, 10.112], [14.118, 2.804, 14.616]]}}, "notes_on_the_results": {"why_null": "Values of hse06_gap_between_levels_at_gamma_ev, youngs_modulus_gpa, bulk_modulus_gpa and shear_modulus_gpa that aren't known to be sound are left out."}, "run_times": ["melt and quench on a learned NEP in LAMMPS, and an anneal on PET-MAD-S 1.6, 6 runs (100 atoms): 985 to 1,676 s each on 4 vCPUs (AMD EPYC).", "r²SCAN+rVV10 relaxation in our DFT code, 6 runs (100 atoms): 59 to 201 s each on 8 vCPUs (AMD EPYC).", "r²SCAN optical spectrum and HSE06 levels in our DFT code, 6 runs (100 atoms): 107 to 166 s each on 16 vCPUs (AMD EPYC)."]}